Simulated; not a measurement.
{"formula": "Bi2FeAlO6", "space_group": "R3", "property": "magnetic ground state among collinear orders", "method": {"name": "r²SCAN+U (U = 2.5 eV on Fe)", "program": "dft", "known_error": "On oxides and halides with a U in our tests, it told rightly whether a magnet has a net moment or is an antiferromagnet in 158 of 184, missed measured ordered moments by 0.3 μB on average, and gave an order to 10 of 11 that really have none. Its competing phases and elements may have used one too. Put on one zero, their energies agreed within 0.13 meV per atom in nine of ten, but about one magnetic run in fifty ended in another state."}, "notes": ["The moments are spins alone, and a site's is that within a sphere whose radius is about 0.4 of its atom's shortest bond.", "A label such as O1 counts that element's sites, in the structure's order.", "The values with spin–orbit coupling rest on a further run, with no atom moved and the spins started along c. All the others leave it out.", "In our tests on oxides, the gap in r²SCAN with a U missed measured ones by 0.5 eV on average, and was about as often too wide as too narrow."], "caution": "Some of these results are doubtful; see the notes after them.", "structure": {"cell": {"a": 5.488, "c": 13.665}, "sites": [["Bi", "3a", 0, 0, 0], ["Bi", "3a", 0, 0, 0.4974], ["Fe", "3a", 0, 0, 0.2234], ["Al", "3a", 0, 0, 0.7188], ["O", "9b", 0.1143, 0.7755, 0.7861], ["O", "9b", 0.124, 0.3573, 0.2907]], "relaxed_in": "r²SCAN+U (U = 2.5 eV on Fe)", "starting_structure": "a calculated one from the Open Quantum Materials Database"}, "values": {"magnetic_order": "antiferromagnetic", "kind_of_order_is_decided_in_this_method": true, "net_moment_μB_per_formula_unit": 0.0, "site_moments_μB": {"Fe": [3.95, -3.95], "O1": [0.07, -0.07], "O2": [0.12, -0.12]}, "with_spin_orbit": {"sizes_of_spin_moments_μB": {"Fe": 3.95}}, "without_it_on_the_same_k_points": {"sizes_of_spin_moments_μB": {"Fe": 3.95}}, "list_of_orders": [{"order": "the ground state's order (spins opposed in 2/3 of the Fe–Fe pairs at 5.49 Å and 2/3 at 5.55 Å)", "energy_meV_per_magnetic_atom": -10.6}, {"order": "spins opposed in 2/3 of the Fe–Fe pairs at 5.49 Å and 1/3 at 5.55 Å", "energy_meV_per_magnetic_atom": -8.7}, {"order": "spins opposed in none of the Fe–Fe pairs at 5.49 Å and all at 5.55 Å", "energy_meV_per_magnetic_atom": -5.4}, {"order": "parallel spins", "energy_meV_per_magnetic_atom": 0}]}, "ground_state": {"method": "r²SCAN+U", "program": "dft", "energy_above_hull_meV_per_atom": 45}, "notes_on_the_results": {"notes": ["By their coarse meshes of k-points, the list's energies can be several meV off.", "Spins are opposed in 2/3 of the Fe–Fe pairs at 5.49 Å and in 2/3 at 5.55 Å. The spins form alternating (012) layers, 3.9 Å apart.", "This is the lowest state found from five collinear starts. The list's distances and energies, per Fe, are from rougher runs with fewer k-points, on the structure relaxed from parallel spins. With the full k-points, and relaxed only where that promised a gain, this state lies 10.6 meV per Fe below parallel spins. Relaxing this order promised next to no gain, so its structure is the one to which the parallel start relaxed. The list leaves out the state without moments, which lies at +2702."]}}